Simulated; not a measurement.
{"formula": "Ca5MgAu6", "space_group": "Immm", "property": "orbital make-up of the electronic states", "method": {"name": "r²SCAN, with Löwdin's projections of the states", "program": "our DFT code", "known_error": "In our tests on 61 crystals, our DFT code and VASP agreed within 0.05 eV on a centre and 1 point on a share nine times in ten, but another choice of orbitals often changes a share by 10 to 60% of itself, and typically moves a centre by 0.1 eV, or by 0.3 for an early metal's d and 0.7 for a metal's p."}, "notes": ["Our DFT code projects the states on free atoms' orbitals, made orthogonal by Löwdin's method, and our own script averages over energy, so counts and shares are approximate.", "A shell's centre is the mean energy of the middle 80% of its filled states, over all its element's atoms, and its marks are the means around their 10% and 90% points. Its count includes its share of the bonds, so a formally empty shell has one too.", "Energies are from the Fermi level, and states are counted down to −12 eV. A shell may have gaps between its marks, so its centre is a mean and needn't be a level. Weight in a distant band can pull a mark far out, and the centre too.", "Densities of states are of both spins, and are converged to about 5%, except beside narrow peaks and in dips. Those at the Fermi level are averaged over about 0.1 eV, so beside a steep edge they take in its tail.", "The empty d shell of Ca is projected on for the shares, and not for the counts.", "The d shell of Ca is wide enough to take in part of the neighbours' states, so its weight at the Fermi level can be too high.", "These states are calculated without spin–orbit coupling, which would split Au 5d."], "caution": "Some of these results are doubtful; see the notes after them.", "structure": {"cell": {"a": 5.086, "b": 7.044, "c": 15.067}, "sites": [["Ca", "2a", 0, 0, 0], ["Ca", "4i", 0, 0, 0.3275], ["Ca", "4j", 0.5, 0, 0.1633], ["Mg", "2d", 0.5, 0, 0.5], ["Au", "4h", 0, 0.2244, 0.5], ["Au", "8l", 0, 0.2664, 0.1579]], "relaxed_in": "r²SCAN", "starting_structure": "a calculated one from the Alexandria database"}, "values": {"filled_shells": {"Au 5d": {"electrons_per_atom": 9.8, "centre_eV": -4.76, "lower_mark_eV": -5.4, "upper_mark_eV": -4.0}}, "states_at_the_fermi_level_per_eV_per_atom": 0.6, "mean_states_per_eV_per_atom_in_ranges_from_the_fermi_level": {"−1.5 to 0 eV": 0.3, "−0.3 to 0 eV": 0.54, "0 to 0.3 eV": 0.58, "0 to 1.5 eV": 0.51}, "shares_at_the_fermi_level_percent": {"Ca 3d": 45, "Au 5d": 4, "the rest": 51}, "states_at_the_fermi_level_per_eV_per_atom_of_its_element": {"Ca 3d": 0.66, "Au 5d": 0.044}}, "ground_state": {"method": "r²SCAN", "program": "our DFT code", "energy_above_hull_meV_per_atom": 47, "magnetic_order": "none"}, "notes_on_the_results": {"notes": ["Within 1.5 eV of the Fermi level the density of states, per eV and atom and averaged over about 0.1 eV, is highest (0.60) at the Fermi level. Within 1.5 eV of the Fermi level it is lowest (0.15) at −1.40 eV.", "The rest of the states lies in shells that aren't named, such as most elements' outer s, or in no orbital, as between the atoms. At the Fermi level it is so large that the named shells are a poor description. Most metals' empty p shells aren't projected on, so their neighbours' counts and shares take in part of that weight.", "The remaining notes are on the crystal's structure and ground state.", "The crystal's relaxation began in space group C2/m with 12 atoms in the primitive cell, and ended within 0.03 Å of the higher symmetry of space group Immm."]}, "run_times": {"this_property": ["Our DFT code, r²SCAN single point with density of states, 2 runs (12 atoms, 288 k-points, 1,694-point k-mesh for the density of states): 63 to 67 s each on 16 vCPUs (AMD EPYC).", "Of these, the runs added for the analysis of the shells (methods run: r²SCAN) used 18 vCPU-minutes.", "Of these, the runs added for the analysis of the Fermi level (methods run: r²SCAN) used 17 vCPU-minutes.", "A calculation may also rest on runs that weren't added for it."]}}